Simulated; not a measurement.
{"formula": "Li4(OH)3Cl", "space_group": "P2_1/m", "property": "elastic stiffness", "method": {"name": "r²SCAN, from the stresses under strains of about 1% with the atoms relaxed, at 0 K", "program": "dft", "known_error": "In our tests of r²SCAN on semiconductors and insulators without moments, the bulk modulus was typically 6% from the measured one (167 crystals), and the shear modulus 4%, mostly too high (57)."}, "notes": ["The constants are the independent ones, in Voigt's notation, with x along a and y in the plane of a and b.", "The first three moduli are a polycrystal's, as Hill's means of Reuss's and Voigt's bounds, and they give the sound speeds and the Debye temperature. The hydrostatic bulk modulus is a single crystal's, in the limit of zero pressure. The minimum conductivity is Cahill's estimate of what vibrations alone would carry in the same solid fully disordered, at high temperature, and isn't the crystal's.", "An elastically stable crystal can still have unstable vibrations.", "The remaining notes are on the crystal's structure and ground state.", "The gap in r²SCAN is typically 20 to 30% too narrow, by our tests."], "structure": {"cell": {"a": 5.345, "b": 7.342, "c": 6.177, "beta": 93.39}, "sites": [["Li", "2e", 0.0696, 0.25, 0.419], ["Li", "2e", 0.3933, 0.25, 0.1693], ["Li", "4f", 0.3516, 0.5162, 0.6435], ["O", "2e", 0.751, 0.25, 0.2483], ["O", "4f", 0.2864, 0.0499, 0.3443], ["H", "2e", 0.8361, 0.25, 0.115], ["H", "4f", 0.187, 0.5384, 0.2625], ["Cl", "2e", 0.1733, 0.25, 0.8207]], "relaxed_in": "r²SCAN", "starting_structure": "a calculated one from the Materials Project"}, "values": {"bulk_modulus_GPa": 24.0, "shear_modulus_GPa": 11.8, "young_modulus_GPa": 30.3, "poisson_ratio": 0.29, "elastically_stable": true, "elastic_constants_GPa": {"C11": 55.0, "C12": 16.3, "C13": 18.3, "C22": 39.9, "C23": 14.3, "C33": 40.6, "C44": 8.3, "C55": 9.3, "C66": 16.7, "C15": 6.9, "C25": 2.6, "C35": 7.0, "C46": 1.6}, "density_g_per_cm3": 1.57, "hydrostatic_bulk_modulus_GPa": 22.1, "bulk_modulus_bounds_GPa": [22.1, 25.9], "shear_modulus_bounds_GPa": [10.9, 12.6], "universal_anisotropy_index": 0.97, "bulk_over_shear_modulus": 2.04, "young_moduli_along_x_y_z_GPa": [42.3, 32.7, 29.8], "linear_compressibilities_along_x_y_z_per_TPa": [10.6, 15.7, 18.9], "longitudinal_sound_speed_km_per_s": 5.03, "transverse_sound_speed_km_per_s": 2.74, "mean_sound_speed_km_per_s": 3.06, "debye_temperature_K": 409, "minimum_lattice_thermal_conductivity_W_per_m_K": 1.2}, "ground_state": {"method": "r²SCAN", "program": "dft", "energy_above_hull_meV_per_atom": 0, "magnetic_order": "none"}, "run_times": {"this_property": ["r²SCAN relaxation in a fixed cell for the elastic constants, 9 runs (22 atoms, 80 k-points): from 9 s (2 steps) to 16 s (4 steps) on 16 vCPUs (AMD EPYC), summing to 2.0 min."]}}